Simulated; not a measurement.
{"formula": "BaVO3(IO3)", "space_group": "P1", "property": "effective masses", "method": {"name": "r²SCAN without spin–orbit coupling or phonons, as the bare bands' conductivity masses, averaged over each edge's carriers at 300 K", "program": "The DFT code and BoltzTraP2 26.3.1", "known_error": "We have no test on bands as narrow as its holes', whose masses depend strongly on the functional, and whose real carriers often hop as small polarons, while in our tests the electrons' masses of 12 semiconductors were 8% off HSE06's."}, "notes": ["A carrier's mass is the harmonic mean over directions.", "The distance to the next band is the least at one k-point, among the states within 0.1 eV of the edge.", "Spin–orbit coupling on its heavy atoms can change the masses markedly.", "Values are capped at 50 mₑ. A heavier mass is only rough, and the interpolation's noise can make it far too light.", "Coordinates of k are in the reciprocal axes of the conventional cell.", "The remaining notes are on the crystal's structure and ground state.", "In our tests on thirteen oxides of pentavalent V, the gap in r²SCAN was from 13% narrower than the measured one to 30% wider, and more often wider."], "structure": {"cell": {"a": 5.146, "b": 5.282, "c": 5.587, "alpha": 95.56, "beta": 90.92, "gamma": 108.17}, "sites": [["Ba", "1a", 0, 0, 0], ["V", "1a", 0.3212, 0.7378, 0.4303], ["I", "1a", 0.6686, 0.3813, 0.5684], ["O", "1a", 0.2779, 0.4116, 0.3224], ["O", "1a", 0.4253, 0.0893, 0.6902], ["O", "1a", 0.4903, 0.9201, 0.2235], ["O", "1a", 0.5462, 0.6598, 0.6959], ["O", "1a", 0.9248, 0.4423, 0.8134], ["O", "1a", 0.9971, 0.7578, 0.4168]], "relaxed_in": "r²SCAN", "starting_structure": "a calculated one from the Alexandria database"}, "values": {"electron_mass_mₑ": 2.8, "electron_masses_by_direction_mₑ": {"at 5° from the normal to the ac plane": 1.3, "at 15° from a": 3.8, "at 15° from the normal to the ab plane": 36}, "electron_density_of_states_mass_mₑ": 4.5, "effective_density_of_conduction_states_at_300_K_per_cm3": 2.4e+20, "conduction_bottom_at": "zone-boundary point k = (0, 0, 0.5)", "distance_to_the_next_conduction_band_eV": 0.61, "hole_mass_mₑ": 4.3, "hole_masses_by_direction_mₑ": {"at 7° from a": 2.0, "at 8° from the normal to the ac plane": 5.6, "normal to the ab plane": "over 50"}, "hole_density_of_states_mass_mₑ": 9.2, "effective_density_of_valence_states_at_300_K_per_cm3": 7e+20, "valence_top_at": "zone-boundary point k = (0, 0.5, −0.5)", "distance_to_the_next_valence_band_eV": 0.29}, "ground_state": {"method": "r²SCAN", "program": "dft", "energy_above_hull_meV_per_atom": 63, "magnetic_order": "none"}, "notes_on_the_results": {"notes": ["Holes, whose edge lies at the zone-boundary point k = (0, 0.5, −0.5): 1.96 mₑ at 7° from a, 5.64 at 8° from the normal to the ac plane and 95 normal to the ab plane, with a harmonic mean of 4.30. Their density-of-states mass, with all bands and valleys, is 9.24 mₑ. At the edge's own wavevector, the next band lies 0.47 eV lower. Among the states within 0.1 eV of the edge, that vertical distance falls to about 0.29 eV."]}, "run_times": {"this_property": ["r²SCAN single point with band energies, 5 runs (9 atoms, 64 k-points): from 9 s (bands at 320 k-points) to 16 s (bands at 197 k-points) on 16 vCPUs (Intel Xeon), summing to 66 s.", "BoltzTraP2, band interpolation and Boltzmann transport (9 atoms, 3 bands, 737 irreducible k-points): 17 s on 4 vCPUs (AMD EPYC).", "Together these used 19 vCPU-minutes."]}}